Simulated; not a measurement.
{"formula": "Bi4Ge3O12", "space_group": "I-43d", "property": "the elastic constants, and the bulk, shear and Young's moduli", "method": {"name": "small strains, starting from the crystal as relaxed in PBEsol", "program": "our DFT code", "run_in": "PBEsol", "as_run": ["Our DFT code strained the relaxed crystal, in PBEsol."], "in_general": "The cell is strained slightly along each independent direction, its atoms are relaxed, and the elastic constants are read from the stresses, in the ground state's own method and magnetic order. The moduli are Hill's means for a dense polycrystal at 0 K. They say how a perfect crystal gives at first, and nothing of when it yields or breaks. Our DFT code, VASP or ABINIT gives the forces and stresses, and our own scripts fit the constants to them. Outside our DFT code they also relax the atoms, and they correct VASP's stress for its cutoff."}, "notes": ["Our DFT code strained the relaxed crystal, in PBEsol."], "values": {"bulk_modulus_in_GPa": 56, "shear_modulus_in_GPa": 43, "Young's_modulus_in_GPa": 103}, "structure": {"cell": {"a": 10.501}, "sites": [["Bi", "16c", 0.0852, 0.0852, 0.0852], ["Ge", "12a", 0.375, 0, 0.25], ["O", "48e", 0.0399, 0.1254, 0.6775]], "relaxed_in": "PBEsol", "starting_structure": "a measured one from the Crystallography Open Database"}, "notes_on_the_results": {"notes": ["Elastic constants in GPa (atoms relaxed under strains of about 1%): C₁₁ = 117, C₁₂ = 25.4, C₄₄ = 41.4.", "A polycrystal, by Hill's mean: bulk modulus 56.0 GPa, shear modulus 43.1 GPa, Young's modulus 103 GPa, Poisson's ratio 0.19."]}, "run_times": {"this_calculation": ["Our DFT code, PBEsol relaxation in a fixed cell for the elastic constants, 3 runs (38 atoms, 32 k-points): from 36 s (1 step) to 87 s (6 steps) on 16 vCPUs, summing to 3.0 min."]}}